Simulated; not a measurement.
{"formula": "Ba2SiSe4", "space_group": "P2_1/m", "property": "Seebeck coefficient against doping and temperature", "of": {"carriers": "holes"}, "method": {"name": "Boltzmann equation at a constant relaxation time, on HSE06's bands with spin–orbit coupling, as our own script fitted them to its levels and r²SCAN's", "program": "The DFT code and BoltzTraP2 26.3.1", "known_error": "In our only tests with gaps over 1 eV in r²SCAN, on three oxides and TiCoSb, whose gaps reach 2.2 eV, it fell short of all 14 measured coefficients, typically by a third. Our checks add no k-points between the lines that a note describes, so a value can occasionally be off by several times what they show, above all where many bands cross near an edge, as in a supercell."}, "notes": ["Each mass is that of one parabolic band with as many holes and the same conductivity or Seebeck coefficient.", "While one sign of carrier conducts, the coefficient depends on how the relaxation time changes with energy, and not on its length. The second set of values has scattering in proportion to the density of states, which in doped crystals missed measurements by more, nearly always falling short, and sometimes had the wrong sign.", "The highest power factor is sought among the dopings of 10¹⁷ to 10²¹ per cm³ that give the coefficient the carriers' own sign, and leave the Fermi level within 0.5 eV of the gap.", "Doping only moves the Fermi level in the static crystal's bands, which is crude at 10²¹ per cm³. Phonon drag and polarons are left out, and whether the crystal can be so doped or so heated isn't calculated.", "The remaining notes are on the crystal's structure and ground state.", "The gap in r²SCAN+rVV10 is typically 20 to 30% too narrow, by our tests."], "caution": "Some of these results are doubtful; see the notes after them.", "structure": {"cell": {"a": 6.878, "b": 7.03, "c": 9.194, "beta": 109.24}, "sites": [["Ba", "2e", 0.2088, 0.25, 0.0415], ["Ba", "2e", 0.2956, 0.25, 0.5813], ["Si", "2e", 0.8007, 0.25, 0.2148], ["Se", "2e", 0.589, 0.25, 0.3595], ["Se", "2e", 0.6444, 0.25, 0.9534], ["Se", "4f", 0.0112, 0.5052, 0.277]], "relaxed_in": "r²SCAN+rVV10", "starting_structure": "a calculated one from the Materials Project"}, "values": {"net_doping_per_cm3": [1e+18, 1e+19, 1e+20, 1e+21], "seebeck_coefficient_microvolt_per_K": {"300 K": [529, 334, 160, 36], "600 K": [630, 432, 241, 80], "900 K": [685, 487, 292, 117]}, "seebeck_coefficient_with_scattering_by_density_of_states_microvolt_per_K": {"300 K": [456, 261, 96, 5], "600 K": [560, 363, 176, 26], "900 K": [618, 420, 227, 53]}, "seebeck_coefficient_by_axis_microvolt_per_K": {"best conducting": {"300 K": [532, 337, 164, 35], "600 K": [633, 435, 243, 77], "900 K": [684, 486, 290, 111]}, "second": {"300 K": [494, 298, 120, 70], "600 K": [594, 397, 209, 133], "900 K": [693, 495, 308, 181]}, "third": {"300 K": [517, 321, 142, 31], "600 K": [618, 421, 232, 107], "900 K": [700, 502, 310, 171]}}, "conductivity_over_relaxation_time_1e18_per_ohm_m_s": {"300 K": [0.044, 0.44, 4.0, 27], "600 K": [0.035, 0.35, 3.4, 24], "900 K": [0.028, 0.28, 2.7, 21]}, "conductivity_over_relaxation_time_by_axis_1e18_per_ohm_m_s": {"best conducting": {"300 K": [0.12, 1.2, 11, 76], "600 K": [0.096, 0.96, 9.2, 67], "900 K": [0.077, 0.77, 7.5, 56]}, "second": {"300 K": [0.0095, 0.093, 0.73, 2.6], "600 K": [0.0055, 0.055, 0.48, 3.0], "900 K": [0.0041, 0.04, 0.38, 3.2]}, "third": {"300 K": [0.0062, 0.061, 0.54, 2.1], "600 K": [0.0044, 0.043, 0.4, 2.4], "900 K": [0.0035, 0.035, 0.34, 2.6]}}, "fermi_level_below_the_valence_band_top_eV": {"300 K": [-0.09, -0.03, 0.05, 0.21], "600 K": [-0.25, -0.13, 0.0, 0.19], "900 K": [-0.44, -0.26, -0.07, 0.16]}, "conductivity_mass_in_electron_masses": {"300 K": [0.64, 0.65, 0.7, 1.0], "600 K": [0.8, 0.8, 0.84, 1.2], "900 K": [1.0, 1.0, 1.0, 1.4]}, "seebeck_mass_in_electron_masses": {"300 K": [1.3, 1.3, 1.5, 1.2], "600 K": [1.4, 1.4, 1.5, 1.4], "900 K": [1.5, 1.5, 1.5, 1.5]}, "highest_power_factor_over_relaxation_time_1e10_W_per_m_K2_s": {"300 K": 11, "600 K": 23, "900 K": 33}, "doping_at_that_power_factor_per_cm3": {"300 K": 2e+20, "600 K": 3e+20, "900 K": 4e+20}, "seebeck_coefficient_at_that_power_factor_microvolt_per_K": {"300 K": 126, "600 K": 165, "900 K": 173}, "gap_of_these_bands_eV": 3.19}, "ground_state": {"method": "r²SCAN+rVV10", "program": "dft", "energy_above_hull_meV_per_atom": 0, "magnetic_order": "none"}, "notes_on_the_results": {"notes": ["The bands are r²SCAN's, corrected by a fit to HSE06's own levels at 36 k-points. Near the edges the fit misses a point that is left out of it by about 5 meV, on average.", "The bands have a gap of 3.19 eV, against a gap of 2.75 eV in r²SCAN with spin–orbit coupling.", "Within 0.3 eV of their top, the valence bands have maxima at Γ (one valley), at the zone-boundary point k = (0, 0, 0.5) (one valley, 0.18 eV lower) and at the zone-boundary point k = (0.5, 0, −0.5) (one valley, 0.22 eV lower). Here k is in the reciprocal axes of the conventional cell. Valleys with a barrier of under 15 meV between them count as one. Where two bands cross, the interpolation can make the crossing look like a valley.", "The sums count the calculated bands' states within 1.2 eV of the band edges, with BoltzTraP2's limit on the Fermi function's argument (fd._FD_XMAX) set to 60. For the second set, our script finds the mean squared velocity at each energy in bins of 0.005 meV, on up to eight randomly shifted k-meshes.", "BoltzTraP2 interpolated the bands from 749 k-points that symmetry leaves distinct, and misses further points near the edges by about 1 meV. The crystal's lattice planes lie up to 8.7 Å apart, so each k-point near a band edge was put on a line of 12 across the zone, at right angles to those planes. As a check, the sums were repeated with lines of half as many, and with a Fourier series that is smoother from one line to the next, each time with other random shifts. That changes the given tables of Seebeck coefficients and conductivities by 1% or less, with a coefficient's size taken as at least 86 μV/K and at most 500.", "The values without an axis are for grains of all orientations side by side. In so low a symmetry the axes are the conductivity's principal ones, which are found anew at each doping and temperature. It can conduct under 5% as well along the second and along the third as it does at best, so the coefficient there is of little use.", "The remaining notes are on the crystal's structure and ground state.", "Learned potentials relaxed some other structures of this formula and put them higher, and DFT didn't calculate them, so one may still be lower."]}, "run_times": {"this_property": ["r²SCAN single point, 2 runs (14 atoms): 5 s (24 k-points) and 21 s (96 k-points) on 4 vCPUs.", "r²SCAN single point with band energies, 3 runs (14 atoms, 24 k-points): from 14 s (bands at 11 k-points) to 31 s (bands at 75 k-points) on 4 vCPUs (Intel Xeon), summing to 71 s.", "r²SCAN+SOC single point with band energies, 14 runs (14 atoms, 24 k-points): from 18 s (bands at 6 k-points) to 2.2 min (bands at 76 k-points) on 16 vCPUs, summing to 17 min.", "Gaussian-process model of a hybrid's correction to the bands, 3 runs: 2 to 3 s each on 4 vCPUs (AMD EPYC), summing to 7 s.", "HSE06+SOC single point with band energies, 4 runs (14 atoms, 12 k-points, light settings): from 1.8 min (bands at 6 k-points) to 2.2 min (bands at 9 k-points) on 32 vCPUs (AMD EPYC), summing to 8.0 min.", "BoltzTraP2, band interpolation and Boltzmann transport, 3 runs (14 atoms, 15 bands): from 19 s (749 irreducible k-points) to 20 s (602 irreducible k-points) on 4 vCPUs (AMD EPYC), summing to 58 s.", "BoltzTraP2, band interpolation and search for valleys (14 atoms, 15 bands, 300 irreducible k-points): 3 s on 4 vCPUs (AMD EPYC).", "Together these used 9.0 vCPU-hours."]}}